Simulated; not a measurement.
{"formula": "PdZn2Al", "space_group": "P4/mmm", "property": "plasma frequency and Fermi velocity", "method": {"name": "r²SCAN", "program": "The DFT code and BoltzTraP2 26.3.1", "known_error": "In our tests on 28 metals, its plasma frequencies missed the measured ones by 13% in the median and were mostly too high, most of all in the magnets Fe and FeSn, at 1.7 and 2.6 times the measured."}, "notes": ["BoltzTraP2 interpolated the bands from 322 irreducible k-points. The sums over the Fermi surface are at 300 K, without spin–orbit coupling. The plasma frequency is Drude's, unscreened. All electrons are taken to have one mean free path λ, which isn't calculated. Correlations that make electrons heavier are left out."], "values": {"plasma_frequency_eV": 8.06, "rms_fermi_velocity_1e5_m_per_s": 12.8, "resistivity_times_mean_free_path_1e-16_ohm_m2": 9.84, "lowest_plasma_frequency_eV": 7.82, "highest_plasma_frequency_eV": 8.18, "resistivity_times_mean_free_path_along_best_axis_1e-16_ohm_m2": 9.69, "resistivity_times_mean_free_path_along_worst_axis_1e-16_ohm_m2": 10.1}, "structure": {"cell": {"a": 3.777, "c": 3.949}, "sites": [["Pd", "1a", 0, 0, 0], ["Zn", "2e", 0, 0.5, 0.5], ["Al", "1c", 0.5, 0.5, 0]], "relaxed_in": "r²SCAN", "starting_structure": "a calculated one from the Alexandria database"}, "ground_state": {"method": "r²SCAN", "program": "dft", "energy_above_hull_meV_per_atom": 78, "magnetic_order": "none"}, "notes_on_the_results": {"notes": ["The plasma frequency is 8.18 eV in the ab plane and 7.82 along c, with a root mean square of 8.06. On their own k-mesh, these sums have 0.21 states per eV and atom at the Fermi level.", "The resistivity times λ is 9.69 × 10⁻¹⁶ Ω m² in the ab plane and 10.1 along c, with a harmonic mean of 9.84."]}, "run_times": {"this_property": ["r²SCAN single point with band energies, 3 runs (4 atoms, 768 k-points): from 8 s (bands at 128 k-points) to 14 s (bands at 322 k-points) on 4 vCPUs (Intel Xeon), summing to 34 s.", "BoltzTraP2, band interpolation and Boltzmann transport, 2 runs (4 atoms, 2 bands): 4 s (128 irreducible k-points) and 5 s (322 irreducible k-points) on 4 vCPUs (AMD EPYC).", "Together these used 2.9 vCPU-minutes."]}}